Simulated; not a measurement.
{"material": "amorphous Dy₀.₇Hf₀.₃O₁.₆₅ on monolayer MoS₂", "family": "amorphous insulators on monolayer channels", "design": {"channel": "MoS2", "host": "Dy", "guest": "Hf", "share": 0.3, "nitrogen": 0}, "what": "one periodic stack of partly crystallised Dy₀.₇Hf₀.₃O₁.₆₅ and monolayer MoS₂, with two interfaces", "formula": "Dy28Hf12Mo12H8O70S24", "method": "A stack is periodic, with one perfect trigonal prismatic sheet of 12 formula units between the two faces of a film of the insulator. The film was melted and quenched alone by the learned potential PET-MAD, with every mass set to 25 u, and four hydrogens on each face, which extra anions balance (two H₂O in an oxide). Restraints kept it within 21 Å, the anions apart, and each hydrogen on an anion near its face. That potential, with D3's dispersion, laid the sheet on the film and set the stack's height. Then r²SCAN+rVV10 relaxed its atoms for up to about eight steps at Γ, and r²SCAN at one other k-point lined up the sheet and the film's middle by the potentials at their atoms. The insulator's edges are medians over 6 cells of the glass alone, which PET-MAD quenched and r²SCAN relaxed. They are from PBE0 with 1/ε∞ of exact exchange, in one snapshot of PET-MAD's zero-point and 300 K vibrations. The sheet is cut from the 2H crystal, as r²SCAN+rVV10 relaxes that. Its edges are the free sheet's in HSE06, each moved as spin–orbit coupling moves r²SCAN's. The code is our DFT code, but for the crystal, the spin–orbit shifts and the glass's ε∞, which are VASP's.", "check_against_measurements": {"summary": "This method failed its check, against 20 barriers for holes by photoemission on MoS₂ and WS₂ of one or more layers. A change of insulator was 1.31 eV off (root mean square), where 0.5 was allowed and predicting no change gives 1.28. The values were 1.0 eV off, and the worst, one each of TiO₂ and ZnO, 2.5 eV. Three changes of channel on silica were 0.95 eV off, against 0.57. Six conduction edges by internal photoemission were from 0.4 eV too low to 1.4 eV too high. These figures are from before hydrogen was tethered to the anions in the melt. The channel's gap, which the barrier for electrons subtracts, is unchecked, as are the density, the permittivity and the bonds.", "properties": {}}, "known_limit": "Where our DFT code holds a lanthanide's 4f shell in the core, it uses pslibrary's PAW files with an added f projector. That projector was set by agreement with VASP, so a repeat in VASP isn't wholly independent.", "caveats": ["The barriers rest on the dipoles of the film's faces, which the potential and the assumed amount of hydrogen set, and the standard errors leave that out. The potential feels no long-range field, and nothing keeps a film unpolarised. So a stack's barriers are for the film's middle, between faces whose own can differ by 2 eV. An insulator that is grown on a sheet may meet it quite differently, and its screening of the sheet's gap isn't included.", "A stack has a gap if r²SCAN gives it over 0.3 eV at its one k-point. The others are averaged in, and the mean is unsound if they are the majority.", "The learned potential treated Dy as Y. DFT has Dy with its 4f shell in the core, so the edges leave out any 4f levels.", "By our own rule, a cell is partly crystallised if its cations' strongest Bragg peak is over half a perfect crystal's. Glassy ones have 0.15 to 0.4 of it, and some lie between.", "The hybrid's gaps of these glasses can miss those of real films by about 2 eV either way. Silica's is 9.9 eV against a measured 8.9 (Afanas'ev and Stesmans, 2000).", "The quick quench leaves defects in some films, such as molecules of water, or silicon with under four anions."], "this_stack": {"electron_barrier_ev": 3.136, "hole_barrier_ev": 0.646, "r2scan_gap_at_one_k_point_ev": 1.599}, "mean_of_all_stacks": {"electron_barrier_ev": 3.273, "hole_barrier_ev": 0.509, "percent_with_a_gap": 100.0}, "partly_crystallised": true, "strongest_bragg_peak_of_the_cations": 0.6, "closest_pair_across_without_hydrogen": {"atoms": "S–O", "angstrom": 3.02}, "hydrogens_on_no_anion": 0, "oxygens_with_two_or_more_hydrogens": 0, "quench_ps": 14.7, "structure_from_learned_potential": {"lattice_angstrom": [[11.0, 0.0, 0.0], [-5.5, 9.526, 0.0], [0.0, 0.0, 24.895]], "sites_fractional": [["Mo", 0.1646, 0.6767, 0.0551], ["S", 0.8326, 0.3449, 0.9912], ["S", 0.8296, 0.3426, 0.1159], ["Mo", 0.3313, 0.0099, 0.0538], ["S", 0.9998, 0.6765, 0.9923], ["S", 0.9971, 0.6762, 0.1171], ["Mo", 0.164, 0.1773, 0.054], ["S", 0.8317, 0.843, 0.9916], ["S", 0.8302, 0.8434, 0.1155], ["Mo", 0.3312, 0.5095, 0.054], ["S", 0.9996, 0.1785, 0.991], ["S", 0.9972, 0.1761, 0.1164], ["Mo", 0.497, 0.8418, 0.0529], ["S", 0.1632, 0.5101, 0.9928], ["S", 0.164, 0.5088, 0.1169], ["Mo", 0.4978, 0.3434, 0.0533], ["S", 0.1631, 0.0104, 0.9922], ["S", 0.1648, 0.0108, 0.1164], ["Mo", 0.6638, 0.6754, 0.0534], ["S", 0.3303, 0.3429, 0.9913], ["S", 0.3317, 0.3432, 0.1163], ["Mo", 0.8333, 0.0112, 0.0527], ["S", 0.4973, 0.6752, 0.9906], ["S", 0.4985, 0.6771, 0.1159], ["Mo", 0.6644, 0.179, 0.0523], ["S", 0.3295, 0.8415, 0.9918], ["S", 0.3335, 0.8448, 0.1169], ["Mo", 0.8314, 0.51, 0.0539], ["S", 0.4963, 0.1766, 0.9906], ["S", 0.4988, 0.178, 0.1156], ["Mo", 0.9979, 0.8424, 0.0542], ["S", 0.6652, 0.5097, 0.9911], ["S", 0.6638, 0.5096, 0.1159], ["Mo", 0.9968, 0.3423, 0.0542], ["S", 0.6647, 0.0101, 0.9903], ["S", 0.6656, 0.0125, 0.1125], ["O", 0.6262, 0.0616, 0.4367], ["Dy", 0.8483, 0.0826, 0.6669], ["Dy", 0.1252, 0.6085, 0.3502], ["Dy", 0.4203, 0.2106, 0.3621], ["O", 0.6667, 0.9913, 0.6097], ["O", 0.3302, 0.9946, 0.6088], ["O", 0.827, 0.0504, 0.7692], ["Dy", 0.2302, 0.7756, 0.6343], ["O", 0.2627, 0.552, 0.8695], ["O", 0.8539, 0.8469, 0.2529], ["O", 0.9099, 0.5834, 0.5922], ["O", 0.9, 0.6933, 0.3338], ["O", 0.075, 0.1614, 0.7007], ["Dy", 0.3915, 0.894, 0.4135], ["O", 0.7902, 0.9265, 0.498], ["O", 0.9629, 0.1883, 0.2804], ["O", 0.1769, 0.0172, 0.7772], ["O", 0.3941, 0.2221, 0.6755], ["O", 0.8808, 0.7234, 0.8807], ["Dy", 0.4015, 0.2044, 0.7631], ["Dy", 0.7933, 0.5526, 0.802], ["O", 0.9597, 0.0239, 0.5994], ["O", 0.0204, 0.9221, 0.4469], ["O", 0.0041, 0.2167, 0.521], ["O", 0.6461, 0.6353, 0.7971], ["Dy", 0.3966, 0.5742, 0.3968], ["O", 0.1524, 0.7933, 0.3974], ["O", 0.8635, 0.4066, 0.8559], ["Hf", 0.0845, 0.3694, 0.5868], ["O", 0.377, 0.7395, 0.3512], ["O", 0.4485, 0.5553, 0.6784], ["Dy", 0.8757, 0.7554, 0.6202], ["Hf", 0.8105, 0.9937, 0.2812], ["Hf", 0.761, 0.2577, 0.4081], ["Dy", 0.7308, 0.9308, 0.4096], ["O", 0.4968, 0.7817, 0.4603], ["Hf", 0.0763, 0.2276, 0.3479], ["Hf", 0.0068, 0.0207, 0.5177], ["O", 0.59, 0.1614, 0.5531], ["O", 0.0482, 0.0693, 0.8601], ["O", 0.6179, 0.3374, 0.7896], ["O", 0.2032, 0.7772, 0.7208], ["Dy", 0.7558, 0.1058, 0.535], ["Hf", 0.3965, 0.8437, 0.754], ["O", 0.4479, 0.8674, 0.6788], ["O", 0.2004, 0.1423, 0.3369], ["O", 0.6531, 0.9559, 0.331], ["O", 0.8702, 0.652, 0.7065], ["Dy", 0.2278, 0.4176, 0.7067], ["Hf", 0.0618, 0.8986, 0.8519], ["Dy", 0.4483, 0.8845, 0.2862], ["O", 0.541, 0.8067, 0.7891], ["Dy", 0.638, 0.6724, 0.4983], ["O", 0.237, 0.336, 0.6162], ["Dy", 0.0656, 0.9171, 0.3623], ["O", 0.1838, 0.4363, 0.3443], ["O", 0.0414, 0.7159, 0.808], ["O", 0.6498, 0.6962, 0.405], ["O", 0.2806, 0.6055, 0.7632], ["Dy", 0.8718, 0.4442, 0.6688], ["O", 0.3661, 0.7167, 0.5845], ["O", 0.3936, 0.5239, 0.4916], ["Dy", 0.7393, 0.2269, 0.7819], ["O", 0.4745, 0.4144, 0.4055], ["O", 0.2374, 0.9235, 0.8836], ["Dy", 0.4872, 0.4221, 0.6245], ["O", 0.2197, 0.5963, 0.4338], ["O", 0.228, 0.1474, 0.5322], ["O", 0.3161, 0.3479, 0.7773], ["O", 0.0182, 0.8537, 0.5473], ["Dy", 0.7305, 0.4091, 0.5441], ["O", 0.6358, 0.9444, 0.2298], ["O", 0.9314, 0.4668, 0.3972], ["Hf", 0.7273, 0.8297, 0.7644], ["O", 0.6582, 0.3671, 0.63], ["O", 0.9211, 0.8716, 0.7832], ["O", 0.0824, 0.8817, 0.6592], ["Dy", 0.3747, 0.0569, 0.5262], ["O", 0.6521, 0.325, 0.3652], ["Dy", 0.7295, 0.5468, 0.391], ["O", 0.0512, 0.3178, 0.7853], ["Hf", 0.0417, 0.1347, 0.7846], ["O", 0.9071, 0.982, 0.3506], ["O", 0.7902, 0.5927, 0.4763], ["O", 0.7465, 0.8451, 0.6856], ["O", 0.4852, 0.0475, 0.7679], ["Dy", 0.1834, 0.1015, 0.633], ["Dy", 0.4211, 0.5624, 0.8113], ["Dy", 0.5484, 0.7615, 0.6353], ["O", 0.8816, 0.2678, 0.6045], ["O", 0.6502, 0.6586, 0.5865], ["Dy", 0.0805, 0.521, 0.812], ["O", 0.8962, 0.4455, 0.7559], ["O", 0.2784, 0.8354, 0.4981], ["O", 0.1046, 0.4924, 0.6524], ["Hf", 0.354, 0.3144, 0.4758], ["O", 0.8166, 0.3134, 0.4848], ["O", 0.5149, 0.3827, 0.532], ["O", 0.3803, 0.1475, 0.4444], ["Dy", 0.0351, 0.7417, 0.4799], ["Dy", 0.053, 0.3813, 0.4558], ["Dy", 0.5551, 0.1225, 0.6426], ["O", 0.1233, 0.5127, 0.531], ["O", 0.2115, 0.7361, 0.27], ["O", 0.1874, 0.2902, 0.4314], ["Hf", 0.3234, 0.6709, 0.5077], ["O", 0.7412, 0.2025, 0.6966], ["Hf", 0.049, 0.818, 0.7361], ["O", 0.9075, 0.1996, 0.3976], ["O", 0.4092, 0.0152, 0.3385], ["H", 0.1583, 0.7248, 0.2379], ["H", 0.8389, 0.8153, 0.2162], ["H", 0.8682, 0.7213, 0.3017], ["H", 0.6407, 0.9512, 0.1909], ["H", 0.2502, 0.5319, 0.9073], ["H", 0.309, 0.997, 0.9052], ["H", 0.8177, 0.7313, 0.9052], ["H", 0.8472, 0.3946, 0.8941]]}, "structure_after_r2scan": {"lattice_angstrom": [[11.0, 0.0, 0.0], [-5.5, 9.526, 0.0], [0.0, 0.0, 24.895]], "sites_fractional": [["Mo", 0.2006, 0.7505, 0.0548], ["S", 0.8673, 0.4175, 0.9916], ["S", 0.866, 0.4163, 0.1168], ["Mo", 0.3666, 0.083, 0.0539], ["S", 0.0353, 0.7499, 0.9916], ["S", 0.0334, 0.7506, 0.1172], ["Mo", 0.1997, 0.2496, 0.0541], ["S", 0.8672, 0.9163, 0.9906], ["S", 0.8669, 0.917, 0.116], ["Mo", 0.3667, 0.5828, 0.0541], ["S", 0.0342, 0.2508, 0.9907], ["S", 0.0328, 0.2488, 0.1167], ["Mo", 0.5334, 0.9161, 0.0538], ["S", 0.1992, 0.5835, 0.9924], ["S", 0.2, 0.5824, 0.1172], ["Mo", 0.533, 0.4162, 0.0541], ["S", 0.2004, 0.084, 0.9911], ["S", 0.2, 0.083, 0.1167], ["Mo", 0.7001, 0.7497, 0.0536], ["S", 0.3665, 0.4162, 0.9911], ["S", 0.3666, 0.4161, 0.1168], ["Mo", 0.8676, 0.0836, 0.0531], ["S", 0.5327, 0.7492, 0.9909], ["S", 0.5336, 0.7491, 0.1164], ["Mo", 0.6996, 0.2504, 0.0535], ["S", 0.3666, 0.9161, 0.9914], ["S", 0.3681, 0.9173, 0.1172], ["Mo", 0.8674, 0.5841, 0.0541], ["S", 0.5326, 0.2497, 0.9909], ["S", 0.5333, 0.2497, 0.1166], ["Mo", 0.034, 0.9167, 0.0537], ["S", 0.6999, 0.5822, 0.9914], ["S", 0.7001, 0.5836, 0.1167], ["Mo", 0.0329, 0.4157, 0.0544], ["S", 0.6997, 0.0832, 0.9907], ["S", 0.7015, 0.0845, 0.1153], ["O", 0.619, 0.0343, 0.439], ["Dy", 0.8401, 0.0586, 0.6685], ["Dy", 0.1166, 0.5871, 0.3517], ["Dy", 0.4112, 0.1873, 0.3633], ["O", 0.6576, 0.9711, 0.6101], ["O", 0.3235, 0.9856, 0.6106], ["O", 0.8245, 0.0204, 0.7649], ["Dy", 0.2184, 0.7624, 0.6291], ["O", 0.2606, 0.5423, 0.8685], ["O", 0.8289, 0.8104, 0.2529], ["O", 0.9045, 0.5655, 0.59], ["O", 0.896, 0.6714, 0.335], ["O", 0.0657, 0.1597, 0.6997], ["Dy", 0.383, 0.8672, 0.4156], ["O", 0.7814, 0.8997, 0.4998], ["O", 0.9538, 0.1591, 0.2806], ["O", 0.1479, 0.9928, 0.775], ["O", 0.3788, 0.2137, 0.6791], ["O", 0.8723, 0.7061, 0.8864], ["Dy", 0.3895, 0.1786, 0.7642], ["Dy", 0.7815, 0.5348, 0.7986], ["O", 0.951, 0.0046, 0.6001], ["O", 0.0102, 0.8965, 0.449], ["O", 0.9919, 0.1909, 0.5199], ["O", 0.6248, 0.6053, 0.7994], ["Dy", 0.3877, 0.55, 0.3976], ["O", 0.1441, 0.7687, 0.401], ["O", 0.8536, 0.4102, 0.8562], ["Hf", 0.0675, 0.3416, 0.5847], ["O", 0.3682, 0.716, 0.352], ["O", 0.4443, 0.5366, 0.6805], ["Dy", 0.8671, 0.7364, 0.6206], ["Hf", 0.8001, 0.9661, 0.2836], ["Hf", 0.7498, 0.2284, 0.4077], ["Dy", 0.7206, 0.9002, 0.412], ["O", 0.4867, 0.7539, 0.4604], ["Hf", 0.0679, 0.2026, 0.3486], ["Hf", 0.9968, 0.9976, 0.5189], ["O", 0.5775, 0.1368, 0.5514], ["O", 0.0102, 0.0363, 0.8561], ["O", 0.6114, 0.3111, 0.7864], ["O", 0.181, 0.7376, 0.7144], ["Dy", 0.7446, 0.081, 0.5334], ["Hf", 0.3744, 0.8102, 0.7492], ["O", 0.435, 0.8523, 0.6752], ["O", 0.1912, 0.1164, 0.3375], ["O", 0.6429, 0.9283, 0.3328], ["O", 0.8619, 0.6276, 0.7022], ["Dy", 0.2218, 0.4006, 0.6995], ["Hf", 0.0435, 0.8776, 0.8497], ["Dy", 0.441, 0.8642, 0.2882], ["O", 0.5243, 0.7771, 0.7823], ["Dy", 0.6231, 0.6342, 0.4993], ["O", 0.2316, 0.3217, 0.6129], ["Dy", 0.0593, 0.8935, 0.3655], ["O", 0.1723, 0.4114, 0.346], ["O", 0.0508, 0.7047, 0.8097], ["O", 0.641, 0.6685, 0.4062], ["O", 0.2606, 0.5747, 0.7605], ["Dy", 0.8643, 0.4243, 0.6668], ["O", 0.352, 0.6877, 0.5857], ["O", 0.38, 0.4972, 0.4915], ["Dy", 0.7608, 0.2219, 0.783], ["O", 0.4675, 0.3905, 0.4068], ["O", 0.2272, 0.9524, 0.8885], ["Dy", 0.4826, 0.4037, 0.6238], ["O", 0.2118, 0.5749, 0.4341], ["O", 0.2214, 0.1294, 0.5334], ["O", 0.2708, 0.3067, 0.7806], ["O", 0.0225, 0.8389, 0.55], ["Dy", 0.7255, 0.3846, 0.5436], ["O", 0.6314, 0.9355, 0.2304], ["O", 0.9218, 0.4396, 0.3968], ["Hf", 0.7163, 0.8049, 0.7633], ["O", 0.648, 0.3425, 0.6291], ["O", 0.8895, 0.8021, 0.785], ["O", 0.0727, 0.8689, 0.6605], ["Dy", 0.3615, 0.0324, 0.5265], ["O", 0.6427, 0.2994, 0.366], ["Dy", 0.7245, 0.5214, 0.3919], ["O", 0.0003, 0.2859, 0.7988], ["Hf", 0.0466, 0.1377, 0.7858], ["O", 0.8972, 0.9537, 0.3516], ["O", 0.7841, 0.5677, 0.4769], ["O", 0.7384, 0.8203, 0.6844], ["O", 0.4291, 0.9992, 0.7719], ["Dy", 0.1772, 0.0871, 0.6329], ["Dy", 0.4042, 0.5355, 0.8073], ["Dy", 0.5392, 0.742, 0.6349], ["O", 0.8622, 0.2487, 0.6006], ["O", 0.6397, 0.6379, 0.5876], ["Dy", 0.0726, 0.5101, 0.8128], ["O", 0.8945, 0.4346, 0.7547], ["O", 0.2695, 0.8098, 0.5017], ["O", 0.0883, 0.4602, 0.6511], ["Hf", 0.3438, 0.2908, 0.4763], ["O", 0.8075, 0.288, 0.4836], ["O", 0.5147, 0.3729, 0.5304], ["O", 0.3679, 0.1217, 0.4448], ["Dy", 0.026, 0.7168, 0.4834], ["Dy", 0.0419, 0.358, 0.4541], ["Dy", 0.5539, 0.0996, 0.6403], ["O", 0.1109, 0.4872, 0.5301], ["O", 0.2033, 0.7186, 0.2725], ["O", 0.1778, 0.2651, 0.4315], ["Hf", 0.313, 0.6438, 0.5086], ["O", 0.7368, 0.1822, 0.6981], ["Hf", 0.0392, 0.7927, 0.7349], ["O", 0.8978, 0.1726, 0.3972], ["O", 0.4038, 0.9919, 0.3414], ["H", 0.1466, 0.7134, 0.2423], ["H", 0.7999, 0.7709, 0.2177], ["H", 0.8618, 0.6978, 0.3031], ["H", 0.6455, 0.9648, 0.1934], ["H", 0.2542, 0.5287, 0.9067], ["H", 0.3076, 0.9419, 0.8812], ["H", 0.791, 0.7151, 0.8935], ["H", 0.8363, 0.4043, 0.8943]]}, "definitions": "The barrier for holes is the channel's valence edge less the insulator's, and that for electrons is the insulator's conduction edge less the channel's. By our own rule, the glass's valence edge passes over one filled level for every 20 anions, which in oxides usually puts it 0.2 to 0.7 eV under the highest, and with nitrogen can put it further. Its conduction edge passes over up to as many empty levels that are spread over fewer than ten atoms.", "run_times": ["r²SCAN and HSE06 on the channel in our DFT code, 2 runs (3 to 12 atoms): 8 to 30 s each on 16 vCPUs (AMD EPYC, Intel Xeon).", "melt, quench and vibrations of the glass with PET-MAD, 6 runs (98 atoms): 1,525 to 2,389 s each on 4 vCPUs (AMD EPYC).", "r²SCAN relaxation of the glass in our DFT code, 6 runs (98 atoms): 122 to 829 s each on 16 vCPUs (AMD EPYC).", "levels of the glass in our DFT code, once with HSE06 and twice with dielectric-dependent PBE0, 6 runs (98 atoms): 315 to 816 s each on 16 vCPUs (AMD EPYC, Intel Xeon).", "melt and quench of the film with PET-MAD, 16 runs (118 atoms): 1,806 to 2,232 s each on 4 vCPUs (AMD EPYC).", "relaxation of the sheet on the film with PET-MAD and D3, 16 runs (154 atoms): 450 to 944 s each on 4 vCPUs (AMD EPYC).", "r²SCAN+rVV10 relaxation of the stack in our DFT code, 16 runs (154 atoms): 80 to 267 s each on 16 vCPUs (AMD EPYC, Intel Xeon)."]}